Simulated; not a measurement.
{"formula": "Ba2SrSiO", "space_group": "P4/mmm", "property": "electric field gradients and quadrupole couplings", "method": {"name": "r²SCAN+rVV10", "program": "dft", "known_error": "In our tests on 74 crystals, 83 quadrupole couplings of various elements lay typically 10% from the measured ones, and within 25% four times in five, though small ones can be far off."}, "notes": ["The gradients are for atoms at rest. Vzz is the tensor's principal value of largest size. A coupling is the size of eQVzz/h, for the isotope's tabulated quadrupole moment Q (Stone, IAEA, INDC(NDS)-0833, 2021)."], "caution": "Some of these results are doubtful; see the notes after them.", "values": {"sites": {"Ba": {"Vzz_1e21_V_per_m2": -12.1, "asymmetry": 0.02, "isotope": "137Ba", "quadrupole_coupling_size_MHz": 69.2, "highest_NQR_line_MHz": 34.6}, "Sr": {"Vzz_1e21_V_per_m2": -10.3, "asymmetry": 0.0, "isotope": "87Sr", "quadrupole_coupling_size_MHz": 76.0, "highest_NQR_line_MHz": 12.7}, "Si": {"Vzz_1e21_V_per_m2": -1.63, "asymmetry": 0.0}, "O": {"Vzz_1e21_V_per_m2": 1.96, "asymmetry": 0.0, "Vzz_axis": "along c (towards a neighbouring Sr)", "isotope": "17O", "quadrupole_coupling_size_MHz": 1.21, "highest_NQR_line_MHz": 0.364}}}, "structure": {"cell": {"a": 5.31, "c": 5.103}, "sites": [["Ba", "2e", 0, 0.5, 0.5], ["Sr", "1a", 0, 0, 0], ["Si", "1c", 0.5, 0.5, 0], ["O", "1b", 0, 0, 0.5]], "relaxed_in": "r²SCAN+rVV10", "starting_structure": "a calculated one from the Alexandria database"}, "ground_state": {"method": "r²SCAN+rVV10", "program": "dft", "energy_above_hull_meV_per_atom": 78, "magnetic_order": "none"}, "notes_on_the_results": {"notes": ["By Löwdin's projections, O's p orbital along the axis of Vzz holds 1.65 electrons, and the two across it 1.67 each on average. These counts move charge from anions to cations, so they compare only between sites with like neighbours, and to about 0.03 electron. In our tests an imbalance of under 0.2 electron followed the gradient poorly.", "At Ba, Sr and Si, a coarser mesh of k-points may change the gradient by up to a quarter, or by 0.04 × 10²¹ V/m² where it is small.", "The remaining notes are on the crystal's structure and ground state.", "The ground state's bands, in r²SCAN+rVV10, touch or overlap only slightly, and that functional can close a real gap."]}, "run_times": {"this_property": ["r²SCAN+rVV10 single point with electric field gradients (5 atoms, 2,662 k-points): 10 s on 16 vCPUs (Intel Xeon).", "r²SCAN+rVV10 single point with electric field gradients (5 atoms, 1,296 k-points): 12 s on 4 vCPUs (AMD EPYC).", "r²SCAN+rVV10 single point (5 atoms, 588 k-points): 9 s on 4 vCPUs (AMD EPYC).", "Together these used 4.1 vCPU-minutes."]}}